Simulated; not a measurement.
{"step": "IrF6* + SiCl3* → IrF5* + SiCl3F*", "face": "IrSi(011)", "about": "Part of a network of reactions for the thermal atomic layer deposition of IrSi on itself. The slab was cut from the crystal at rev-vdW-DF2's lattice (a = 5.556, b = 3.295, c = 6.265 Å), and is 7.4 Å thick, with its lowest 50% of atoms held and Si outermost. In rev-vdW-DF2 it had the lowest surface energy, by only 1 to 3%, of 38 endings of 9 low-index faces that aren't polar, each in its smallest cell, at chemical potentials midway between those of the film's equilibria with its two neighbouring solids. In rev-vdW-DF2's tests of this slab with Cl, CO and an adatom, a finer k-mesh than the energies' moved an energy of adsorption by up to 0.03 eV (1.6%), and more held layers by 0.07 eV (4.1%), where the percentages are of those energies' mean size.", "method": "Plane-wave PAW DFT in our DFT code. rev-vdW-DF2 made the structures and vibrations, from starts that learned potentials proposed, and r²SCAN+rVV10, optB88-vdW and RPBE are single points on those structures. optB88-vdW is close kin to rev-vdW-DF2, so their agreement shows little, and RPBE has no dispersion, so it binds large fragments too weakly. A star marks what is adsorbed. Each fragment is alone in its cell on a clean face, where a film that grows is crowded and rough. Energies are electronic, with no zero-point energy unless they say so. The slab is Ir48Si48, with its lowest 48 atoms held, in a cell of 1.57 nm² by 25 Å, with a dipole correction. Its k-mesh is 2×2 shifted for structures and 2×2 shifted for energies, which are extrapolated from a Gaussian smearing of 0.2 eV. Each energy had a search for lower electronic states. rev-vdW-DF2's also tested for a magnet, and the other methods have spin only where it found one. Wavenumbers are with the slab held still, so by the reduced mass the stretch of a bond to one of its atoms is too low, by up to about half where that atom is much the lighter. Reactants and products are each at their lowest found, and apart, from runs that aren't among those timed here. For a metal complex that any cycle doses, a whole silane, H2, O2, O3 and N2O, that is only among the forms in which it lands from the gas. Atoms count as bonded within 1.22 times the sum of their covalent radii plus 0.1 Å, and hollows of different stacking aren't told apart.", "search": "The learned potential PET-MAD began 36 scans and 80 guesses with the bonds half made, and refined the lowest. Another learned potential climbed from 32 copies of the lowest tops. DFT tried 2 of the lowest paths, and a lower one may exist. Moves between sites and conformers are taken to be faster than the step. One calculator jumped between all these structures, which is the likely cause of any warning on its trajectory's energy.", "known_errors": ["Against 15 barriers of small molecules on Ru, Rh, Ir and NiAl, derived from measurements (three are those of functionals that match molecular beams, one of them RPBE), the mean absolute error was 0.41 eV (46% of the mean size) in rev-vdW-DF2, 0.50 (55%) in r²SCAN+rVV10, 0.35 (39%) in optB88-vdW and 0.16 (18%) in RPBE. On average rev-vdW-DF2 put the 7 from the gas 0.56 eV (77%) too low, the 5 splittings on the surface 0.29 eV (31%) too low and the 3 recombinations 0.28 eV (22%) too high. In rev-vdW-DF2, 29 differences between them of over 0.2 eV (0.87 on average) were 58% off, and 86% had the right sign. So rev-vdW-DF2 missed our pass mark (0.2 eV and 25%, with differences under 50% off and 85% right in sign). RPBE met it. Trends between faces are barely tested. No measured case had a halogen, a precursor or a large ligand, or was on Mo or a silicide.", "In all 26 whole reactions that were checked against tabulated enthalpies (of metal halides, carbonyls and RuO₄), all four methods put the way from the gaseous precursor to the film too far uphill, by a mean 1.6 to 1.9 eV a molecule (47% to 57% of the mean size). Their spread doesn't show this error, and how it's shared among the steps is unknown.", "A random 162 steps were searched again on PET-MAD alone, about three times as hard and from another seed. In rev-vdW-DF2 its top was over 0.1 eV lower (about 14% of a typical barrier) in 24, and that much higher in 11. Only 10 of the lower ones were converged saddles that lead to the products, and those were at most 0.5 eV lower.", "As a test of the program alone, VASP made r²SCAN+rVV10 single points on the same structures for 1099 steps of smaller fragments without spin. Its barriers differed from our DFT code's by a mean 0.004 eV (0.6% of their mean size), and by at most 0.03."], "outcome": "On the lowest proposed path DFT couldn't converge this step's saddle, so the barrier is only an estimate, which may be too high or too low. The top is no stationary point: DFT relaxed it with its reacting coordinates held where PET-MAD's path was highest, and with springs on any other bond within the adsorbate that was about to part. ", "reaction_energy_eV": {"rev-vdW-DF2": -1.17, "r²SCAN+rVV10": -1.23, "optB88-vdW": -1.23, "RPBE": -1.12, "range": "0.11 eV, 9% of their mean size (0.06 eV without RPBE)", "signs": "agree"}, "in_rev-vdW-DF2": {"apart": {"IrF6*": "F to 1 Si (×2)", "SiCl3*": "Si to 1 Ir; Cl to 1 Si", "IrF5*": "Ir to 1 Ir and 2 Si; F to 1 Si (×2)", "SiCl3F*": "no bond to the slab"}, "at_the_top": {"bonds_to_the_slab_Å": {"F5–Si(s)": [1.7], "F7–Si(s)": [1.67], "Cl8–Si(s)": [2.23], "Si9–Ir(s)": [2.29]}, "own_bonds_Å": {"Ir1–F2": 1.89, "Ir1–F3": 1.9, "Ir1–F4": 2.06, "Ir1–F5": 2.16, "Ir1–F6": 1.89, "Ir1–F7": 2.24, "Cl8–Si9": 2.4, "Si9–Cl10": 2.07, "Si9–Cl11": 2.05}, "bader_charge_e": -1.88, "bader_charges_e": {"Ir1": 1.81, "F2": -0.52, "F3": -0.53, "F4": -0.66, "F5": -0.81, "F6": -0.52, "F7": -0.81, "Cl8": -0.69, "Si9": 2.19, "Cl10": -0.67, "Cl11": -0.68}, "work_function_eV": {"clean": 4.95, "with_it": 6.15}, "d_band_centre_of_the_bonded_atoms_when_clean_eV": -2.08, "moment_of_the_cell_μB": 0.43, "largest_move_of_a_slab_atom_Å": 0.25, "wavenumbers_cm-1": "23i 28 40 54 60 73 89 101 112 117 136 154 163 168 174 180 187 202 221 235 254 259 293 304 333 381 496 518 554 556 596 610 616"}}, "notes": ["IrF6* is taken as it lands from the gas, with no full bond from its Ir to the slab. A form with one may be much lower, and may be the one in which it lands on another face.", "SiCl3F* is taken as it lands from the gas, with no full bond from its Si to the slab. A form with one may be much lower, and may be the one in which it lands on another face.", "Past the top further bonds part, to give IrF5* + SiClF* + 2 Cl*, so the path doesn't end at the equation's products, and any backward rate follows only from detailed balance."], "run_times": ["a search for a fragment's poses with the learned potential PET-MAD (103 atoms): 620 s on 16 vCPUs (AMD EPYC).", "a search for a step's saddles with the learned potential PET-MAD (107 atoms): 3,264 s on 16 vCPUs (AMD EPYC).", "rev-vdW-DF2 search for a saddle and its ends in our DFT code, with the learned potential PET-MAD choosing the steps (107 atoms): 35,000 s on 16 vCPUs (Intel Xeon).", "rev-vdW-DF2 relaxation of a slab in our DFT code (96 atoms): 55 s on 16 vCPUs (AMD EPYC).", "rev-vdW-DF2 single point on a slab in our DFT code, with a search for lower electronic states, 3 runs (96 to 107 atoms): 29 to 1,004 s each on 16 vCPUs (AMD EPYC, Intel Xeon).", "r²SCAN+rVV10 single point on a slab in our DFT code, with a search for lower electronic states, 2 runs (96 to 107 atoms): 116 to 551 s each on 16 vCPUs (AMD EPYC).", "optB88-vdW single point on a slab in our DFT code, with a search for lower electronic states, 2 runs (96 to 107 atoms): 31 to 753 s each on 16 vCPUs (AMD EPYC, Intel Xeon).", "RPBE single point on a slab in our DFT code, with a search for lower electronic states, 2 runs (96 to 107 atoms): 21 to 378 s each on 16 vCPUs (AMD EPYC).", "searches for saddles and their ends with a learned potential, and not DFT (107 atoms): 9 s on one shared H100.", "rev-vdW-DF2 force constants of an adsorbate by finite differences in our DFT code, 2 runs (107 atoms): 1,560 to 1,688 s each on 16 vCPUs (AMD EPYC, Intel Xeon)."]}